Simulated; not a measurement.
{"formula": "Mn2VTe4", "space_group": "C2/m", "property": "relaxed structure and formation energy", "method": {"name": "r²SCAN", "program": "dft", "known_error": "On magnetic metals in our tests, it missed measured formation enthalpies by 0.08 eV per atom and volumes by 2% on average. Its competing phases and elements may have used any of our builds. Put on one zero, their energies agreed within 0.13 meV per atom in nine of ten, but about one magnetic run in fifty ended in another state."}, "notes": ["A learned potential took the relaxation's first steps, and DFT finished it. No distortion of lower symmetry was looked for, except any that an order of spins or orbitals brings, so the crystal may be unstable against one.", "The values with spin–orbit coupling rest on a further run, with no atom moved and the spins started along c. All the others leave it out.", "The hull is built from a list of measured and predicted phases of these elements, in the same method. Most of those were relaxed by a learned potential and then loosely by DFT, which in a few left the potential's cell as it was.", "In our tests the cohesive energies of 22 transition metals missed by 0.4 eV per atom on average, and a compound carries its elements' errors in proportion.", "The states at the Fermi level are averaged over about 0.1 eV.", "A label such as Te1 counts that element's sites, in the structure's order.", "The formation energy is relative to antiferromagnetic δ-Mn (lower in r²SCAN than its usual form), bcc V and trigonal Te.", "Our list of phases has no other structure of this formula, so none was compared.", "r²SCAN can give a metal moments that are too large, or that the real one lacks, and can choose the wrong order."], "values": {"formation_energy_eV_per_atom": -0.53, "energy_above_hull_meV_per_atom": 49, "cohesive_energy_eV_per_atom": 3.42, "band_gap_eV": 0.0, "states_at_fermi_level_per_eV_per_atom": 0.38, "unenhanced_sommerfeld_coefficient_mJ_per_K2_per_mol_of_atoms": 0.9, "density_g_per_cm3": 6.25, "volume_Å3_per_atom": 25.49, "magnetic_order": "ferromagnetic", "kind_of_order_is_decided_in_this_method": true, "net_moment_μB_per_formula_unit": 11.0, "formation_energy_with_spin_orbit_eV_per_atom": -0.525, "band_gap_with_spin_orbit_eV": 0.0, "states_at_fermi_level_with_spin_orbit_per_eV_per_atom": 0.4, "dimensions_of_bonding": 3, "is_polar": false, "nearest_neighbours_Å": {"Mn–Te": 2.77, "V–Te": 2.77}, "neighbours": {"Mn": "6 Te (2 at 2.77, 2 at 2.85 and 2 at 2.92 Å) [MnTe₆ octahedron, angles 83 to 95°]", "V": "6 Te (2 at 2.77 and 4 at 2.81 Å) [VTe₆ octahedron]", "Te1": "3 Mn (2 at 2.77 and 1 at 2.85 Å) and 1 V at 2.77 Å", "Te2": "2 V at 2.81 Å and 3 Mn (1 at 2.85 and 2 at 2.92 Å)"}, "shortest_distances_of_other_pairs_Å": {"Mn–V": 3.27, "Mn–Mn": 3.83}, "lowest_mixture_of_other_formulas": [{"formula": "MnTe", "space_group": "P4/nmm", "share_of_atoms": 0.571, "formation_energy_eV_per_atom": -0.607, "structure_is_from": "our own calculations"}, {"formula": "VTe2", "space_group": "Pa-3", "share_of_atoms": 0.429, "formation_energy_eV_per_atom": -0.54, "structure_is_by_analogy": true}], "energy_above_that_mixture_meV_per_atom": 49}, "structure": {"cell": {"a": 14.124, "b": 4.079, "c": 7.034, "beta": 118.29}, "sites": [["Mn", "4i", 0.2625, 0, 0.2828], ["V", "2a", 0, 0, 0], ["Te", "4i", 0.1128, 0, 0.4477], ["Te", "4i", 0.3694, 0, 0.0254]], "relaxed_in": "r²SCAN", "before_relaxation": {"source": "a calculated one from the Alexandria database", "space_group": "C2/m", "cell": {"a": 13.785, "b": 3.995, "c": 6.971, "beta": 119.58}, "sites": [["Mn", "4i", 0.2514, 0, 0.2783], ["V", "2a", 0, 0, 0], ["Te", "4i", 0.113, 0, 0.453], ["Te", "4i", 0.371, 0, 0.0355]]}}, "notes_on_the_results": {"notes": ["Through its 6 Te, Mn shares a face with 1 V, edges with 6 Mn, and corners with 6 V. Through its 6 Te, V shares faces with 2 Mn, edges with 2 V, and corners with 12 Mn.", "The MnTe in the mixture lies 49 meV per atom below its usual form, which is in space group P6_3/mmc (COD 1537607).", "The relaxed crystal is itself among the listed phases, one built by analogy."]}, "run_times": {"relaxation_and_ground_state": ["The learned potential PET-OMat, first guess at the structure, which DFT may not use (7 atoms): 17 s on 4 vCPUs (AMD EPYC).", "r²SCAN single point (7 atoms, 60 k-points, spin-polarised): 13 s on 4 vCPUs (AMD EPYC).", "r²SCAN single point, 22 runs (spin-polarised): from 8 s (7 atoms, 240 k-points, light settings) to 29 s (14 atoms, 288 k-points) on 16 vCPUs (AMD EPYC), summing to 5.7 min.", "r²SCAN relaxation, 4 runs (spin-polarised): from 21 s (7 atoms, 240 k-points, 7 steps) to 30 s (14 atoms, 135 k-points, 6 steps) on 16 vCPUs (AMD EPYC), summing to 1.7 min.", "r²SCAN single point with band energies, 2 runs (7 atoms, 480 k-points, spin-polarised): 23 s (bands at 10 k-points) and 27 s (bands at 314 k-points) on 16 vCPUs (AMD EPYC).", "r²SCAN single point with density of states (7 atoms, 108 k-points, 864-point k-mesh for the density of states, spin-polarised): 18 s on 16 vCPUs (AMD EPYC).", "r²SCAN+SOC single point with density of states (7 atoms, 108 k-points, 864-point k-mesh for the density of states): 49 s on 16 vCPUs (AMD EPYC).", "Together these used 2.5 vCPU-hours."]}}